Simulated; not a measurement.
{"property": "adsorption energy", "adsorbate": "SiH4", "adsorbate_name": "silane", "adsorbate_formula": "H4Si", "surface": "bare Al(111)", "series": ["Adsorption of the hydrides of Si, P, S and Cl on bare Al(111), changing the element", "Adsorption of the chlorosilanes on bare Al(111), changing the number of Cl", "Adsorption of the methylsilanes on bare Al(111), changing the number of methyl groups", "Adsorption of the dimethylaminosilanes on bare Al(111), changing the number of amino groups", "Adsorption of the compounds SiX4 on bare Al(111), changing the ligands", "Adsorption of the compounds MH4 on bare Al(111), changing the central atom M", "Adsorption of SiH4 on the close-packed faces of bare metals, changing the metal"], "definition": "The energy of the slab with one adsorbate, less those of the relaxed clean slab and the free adsorbate, so that a negative one means binding. It has no zero-point, thermal or spin–orbit term.", "method": "Plane-wave PAW DFT, with a dipole correction and Gaussian smearing of 0.2 eV, extrapolated to none. r²SCAN+rVV10 relaxed the slabs at a cutoff of 570 eV with a shifted 2×2 mesh, and their energies are single points with a Γ-centred 3×3 mesh. rev-vdW-DF2 and vdW-DF2 each relaxed the lowest structure and its references again, with no search of its own (so a looser form may be lower in it) and with the slab scaled to its own lattice, at 510 eV (570 for vdW-DF2). The free adsorbate is in a box, at Γ with 0.01 eV of smearing. The DFT code's cutoffs are the middle of a smooth edge, and its single points have its search for lower electronic states. The slab's runs have no spin.", "slab": "The slab was cut from the bulk crystal, with 4 atomic layers. The lowest 2 are held at the bulk's places. Its cell has 64 Al, and one adsorbate on one side, which is 0.91 per nm².", "search": "The learned potential PET-MAD with D3 and another learned potential proposed poses from 208 starts and 48 further moves. DFT took a few steps in 10 trials, and went on to relax 4. The search was for the whole molecule, and didn't look for its reactions, whose products may lie much lower. Starts were put in contact, so a barrier may lie between the gas and a structure here.", "known_errors": "Against 16 measured energies of NH₃ and small organic molecules on Cu, Ag, Au and Pt, r²SCAN+rVV10 failed our check. It missed them by 0.22 eV on average (31% of their mean), always binding too strongly, and changes between like cases by 0.22 eV (42%). The other methods' errors in the energies were 11% in rev-vdW-DF2, 34% in vdW-DF2 and 55% in RPBE (4 cases). None of those adsorbates had Si. Against the RPA on its own structures, on Cu, Ru, Mo and TiN, r²SCAN+rVV10 bound molecules more strongly by 0.42 eV on average (44%, in 38 cases), and atoms and radicals by 0.45 eV (12%, in 17). rev-vdW-DF2 did so by 21% and 13%. In 70 random cases, two searches that were at least as thorough as this one differed by over 0.05 eV in five (by up to 1.2 eV, or about 50%), and in a sixth only one of them found a minimum with the molecule whole. So a lower structure is missed in a few per cent or more. In 25 cases, 1.3 to 2 times the area moved the energy by 0.02 eV on average (1%), and 0.19 at most. On ten metallic faces two more held layers moved CO's and O's energies by 0.06 eV on average (2%), and by 0.13 at most.", "adsorption_energy_eV": {"r²SCAN+rVV10": -0.19, "rev-vdW-DF2": -0.2, "vdW-DF2": -0.19}, "agreement": "The 3 functionals agree on the sign. They span 0.01 eV, or 5% of r²SCAN+rVV10's value.", "in_r²SCAN+rVV10": {"geometry": {"about": "A bond here is a distance within 0.4 Å of the sum of two covalent radii, or 0.3 Å with H.", "binding": "No atom of it is within bonding distance of the surface, and it has no ordinary hydrogen bond.", "pair_that_comes_nearest_to_a_bond_ang": {"adsorbate H to surface Al": 3.28}, "height_of_its_lowest_Si_over_the_outermost_Al_ang": 3.75, "its_most_changed_bonds_free_and_adsorbed_ang": {"Si–H": [[1.481, 1.484], [1.481, 1.484], [1.481, 1.484], [1.481, 1.484]]}, "largest_move_in_the_slab_but_for_H_ang": {"Al": 0.02}, "shortest_distance_to_its_periodic_images_ang": 8.86}, "parts_of_the_energy_eV": {"straining_the_slab": 0.0, "straining_the_adsorbate": 0.0, "joining_the_two_in_those_shapes": -0.19}, "rVV10's_term_within_the_whole_eV": -0.12, "bader_charges_e": {"warning": "Some basins in these runs were ill defined or lay off the nuclei, so these charges are less sure than usual.", "net_on_the_adsorbate's_atoms": -0.04}, "dipole_of_the_free_adsorbate_debye": 0.0, "work_function_clean_and_covered_eV": [4.17, 4.09], "vibrations": {"about": "Harmonic and unscaled. The slab is fixed. Modes against the surface are rough, and those under 100 cm⁻¹ aren't listed.", "free_per_cm": [2243, 2243, 2242, 2233, 977, 977, 908, 907, 907], "adsorbed_per_cm": [2227, 2218, 2218, 2211, 960, 960, 895, 894, 881, 122, 121], "change_of_zero_point_energy_on_adsorption_eV": 0.01}, "structure": {"about": "In Å, from the slab's nearest atom, with z along the outward normal.", "cell_ang": [[11.281, 0.0, 0.0], [-5.641, 9.77, 0.0], [0.0, 0.0, 24.0]], "adsorbate": ["Si 1.43 -0.83 3.77", "H 2.65 -0.15 3.27", "H 1.43 -0.83 5.25", "H 1.40 -2.23 3.27", "H 0.23 -0.11 3.27"], "nearest_atoms_of_the_slab": ["Al 0.00 0.00 0.00", "Al 1.41 -2.44 0.00", "Al 2.82 0.00 0.00", "Al 4.23 -2.44 0.02", "Al 1.41 2.44 0.01", "Al -1.41 -2.44 0.01", "Al 5.64 0.00 0.02", "Al 2.82 -4.89 0.02", "Al 0.00 -4.89 0.01", "Al -1.41 2.44 0.02"]}}, "as_the_other_functionals_relaxed_it": {"rev-vdW-DF2": {"lattice_longer_by_percent": 1.3, "distance_from_its_H_to_Al_ang": 3.24}, "vdW-DF2": {"lattice_longer_by_percent": 2.6, "distance_from_its_H_to_Al_ang": 3.53}}, "orbital_levels_from_the_vacuum_eV": {"about": "An empty level within 1.2 eV of the vacuum is left out.", "r²SCAN+rVV10": {"free_adsorbate": {"highest_filled": -8.83}}}, "runs_below": "They are those on the slab with its adsorbate, and any that ran out of memory. The references' had like inputs, and are left out with their warnings. The first steps were stopped after six on purpose, which the DFT code can call a failure.", "run_times": ["relaxations with a learned potential, and not DFT (69 atoms): 14 s on one shared H100.", "search for poses with the learned potential PET-MAD-S 1.6.0 and D3 (69 atoms): 470 s on 16 vCPUs (AMD EPYC).", "r²SCAN+rVV10 first steps from several poses in the DFT code, 3 runs (69 atoms): 106 to 282 s each on 8 vCPUs (AMD EPYC).", "r²SCAN+rVV10 relaxation, 3 runs (69 atoms): 24 to 128 s each on 8 vCPUs (AMD EPYC).", "r²SCAN+rVV10 forces at displaced structures, for vibrations, in the DFT code (69 atoms): 509 s on 8 vCPUs (AMD EPYC).", "r²SCAN+rVV10 single point, 3 runs (69 atoms): 34 to 71 s each on 8 vCPUs (AMD EPYC).", "rev-vdW-DF2 relaxation (69 atoms): 74 s on 8 vCPUs (AMD EPYC).", "rev-vdW-DF2 single point (69 atoms): 29 s on 8 vCPUs (AMD EPYC).", "vdW-DF2 relaxation (69 atoms): 59 s on 8 vCPUs (AMD EPYC).", "vdW-DF2 single point (69 atoms): 31 s on 8 vCPUs (AMD EPYC)."]}